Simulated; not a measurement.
{"formula": "ZnCl2", "space_group": "P4_2/nmc", "property": "Seebeck coefficient against doping and temperature", "of": {"carriers": "holes"}, "method": {"name": "Boltzmann equation at a constant relaxation time, on r²SCAN's bands with spin–orbit coupling and without rVV10", "program": "The DFT code and BoltzTraP2 26.3.1", "known_error": "In our only tests with gaps over 1 eV in r²SCAN, on three oxides and TiCoSb, whose gaps reach 2.2 eV, it fell short of all 14 measured coefficients, typically by a third. Our checks add no k-points between the lines that a note describes, so a value can occasionally be off by several times what they show, above all where many bands cross near an edge, as in a supercell."}, "notes": ["Each mass is that of one parabolic band with as many holes and the same conductivity or Seebeck coefficient.", "The values without an axis are for grains of all orientations side by side.", "While one sign of carrier conducts, the coefficient depends on how the relaxation time changes with energy, and not on its length. The second set of values has scattering in proportion to the density of states, which in doped crystals missed measurements by more, nearly always falling short, and sometimes had the wrong sign.", "Doping only moves the Fermi level in the static crystal's bands, which is crude at 10²¹ per cm³. Phonon drag and polarons are left out, and whether the crystal can be so doped or so heated isn't calculated.", "The remaining notes are on the crystal's structure and ground state.", "The gap of a halide in r²SCAN+rVV10 is typically 25 to 35% too narrow, by our tests."], "caution": "Some of these results are doubtful; see the notes after them.", "structure": {"origin_choice": 2, "cell": {"a": 3.661, "c": 10.553}, "sites": [["Zn", "2a", 0.75, 0.25, 0.75], ["Cl", "4d", 0.25, 0.25, 0.1222]], "relaxed_in": "r²SCAN+rVV10", "starting_structure": "a calculated one from the Materials Project"}, "values": {"net_doping_per_cm3": [1e+18, 1e+19, 1e+20, 1e+21], "seebeck_coefficient_microvolt_per_K": {"300 K": [674, 477, 287, 130], "600 K": [794, 595, 399, 214], "900 K": [854, 656, 458, 266]}, "seebeck_coefficient_with_scattering_by_density_of_states_microvolt_per_K": {"300 K": [557, 361, 180, 72], "600 K": [706, 508, 315, 154], "900 K": [785, 587, 391, 210]}, "seebeck_coefficient_by_axis_microvolt_per_K": {"a": {"300 K": [684, 486, 297, 137], "600 K": [797, 598, 402, 214], "900 K": [852, 654, 456, 263]}, "c": {"300 K": [631, 433, 240, 79], "600 K": [772, 574, 380, 215], "900 K": [863, 665, 468, 284]}}, "conductivity_over_relaxation_time_1e18_per_ohm_m_s": {"300 K": [0.01, 0.1, 0.98, 8.1], "600 K": [0.0082, 0.081, 0.81, 7.6], "900 K": [0.0076, 0.076, 0.75, 7.4]}, "conductivity_over_relaxation_time_by_axis_1e18_per_ohm_m_s": {"a": {"300 K": [0.012, 0.12, 1.2, 11], "600 K": [0.011, 0.11, 1.1, 10], "900 K": [0.0098, 0.098, 0.98, 9.6]}, "c": {"300 K": [0.0056, 0.056, 0.52, 2.9], "600 K": [0.0033, 0.033, 0.32, 2.7], "900 K": [0.003, 0.03, 0.3, 2.9]}}, "fermi_level_below_the_valence_band_top_eV": {"300 K": [-0.13, -0.07, 0.0, 0.08], "600 K": [-0.33, -0.21, -0.09, 0.04], "900 K": [-0.56, -0.38, -0.2, -0.01]}, "conductivity_mass_in_electron_masses": {"300 K": [2.8, 2.8, 2.9, 3.5], "600 K": [3.5, 3.5, 3.5, 3.7], "900 K": [3.7, 3.7, 3.7, 3.8]}, "seebeck_mass_in_electron_masses": {"300 K": [4.1, 4.1, 4.3, 5.0], "600 K": [5.1, 5.1, 5.1, 5.4], "900 K": [5.4, 5.4, 5.4, 5.5]}, "highest_power_factor_over_relaxation_time_1e10_W_per_m_K2_s": {"300 K": 14, "600 K": 35, "900 K": 52}, "doping_at_that_power_factor_per_cm3": {"300 K": 1e+21, "600 K": 1e+21, "900 K": 1e+21}, "seebeck_coefficient_at_that_power_factor_microvolt_per_K": {"300 K": 130, "600 K": 214, "900 K": 266}, "gap_of_these_bands_eV": 4.45}, "ground_state": {"method": "r²SCAN+rVV10", "program": "dft", "energy_above_hull_meV_per_atom": 0, "magnetic_order": "none"}, "notes_on_the_results": {"notes": ["The bands have a gap of 4.45 eV, against a gap of 4.48 eV without spin–orbit coupling.", "Within 0.3 eV of their top, the valence bands have maxima at Γ (one valley), at Γ (one valley, 0.04 eV lower), at Γ (one valley, 0.18 eV lower) and at Z (one valley, shared by 2 bands, 0.27 eV lower). Valleys with a barrier of under 15 meV between them count as one. Where two bands cross, the interpolation can make the crossing look like a valley.", "The sums count the calculated bands' states within 1.2 eV of the band edges, with BoltzTraP2's limit on the Fermi function's argument (fd._FD_XMAX) set to 60. For the second set, our script finds the mean squared velocity at each energy in bins of 0.005 meV, on up to eight randomly shifted k-meshes.", "BoltzTraP2 interpolated the bands from 521 k-points that symmetry leaves distinct, and misses further points near the edges by about 1 meV. The crystal's lattice planes lie up to 10.6 Å apart, so each k-point near a band edge was put on a line of 16 across the zone, at right angles to those planes. As a check, the sums were repeated with lines of half as many, and with a Fourier series that is smoother from one line to the next, each time with other random shifts. That changes the given tables of Seebeck coefficients and conductivities by 2% or less, with a coefficient's size taken as at least 86 μV/K and at most 500.", "The highest power factor is sought among the dopings of 10¹⁷ to 10²¹ per cm³ that give the coefficient the carriers' own sign, and leave the Fermi level within 0.5 eV of the gap. At 300, 600 and 900 K it is still rising at one of those limits."]}, "run_times": {"this_property": ["r²SCAN single point, 2 runs (6 atoms): 6 s (100 k-points) and 8 s (256 k-points) on 4 vCPUs (AMD EPYC).", "r²SCAN single point with band energies, 2 runs (6 atoms, 100 k-points): 5 s (bands at 3 k-points) and 9 s (bands at 63 k-points) on 4 vCPUs (AMD EPYC).", "r²SCAN+SOC single point with band energies, 2 runs (6 atoms, 100 k-points): 6 s (bands at 90 k-points) and 20 s (bands at 40 k-points) on 16 vCPUs.", "r²SCAN+SOC single point with band energies (6 atoms, 100 k-points, bands at 21 k-points): 14 s on 4 vCPUs (Intel Xeon).", "r²SCAN+SOC single point with band energies, 2 runs (6 atoms, 100 k-points, bands at 200 k-points): 31 to 46 s each on 4 vCPUs (Intel Xeon).", "BoltzTraP2, band interpolation and Boltzmann transport, 3 runs (6 atoms, 10 bands): from 21 s (287 irreducible k-points) to 27 s (521 irreducible k-points) on 4 vCPUs (AMD EPYC), summing to 74 s.", "BoltzTraP2, band interpolation and search for valleys (6 atoms, 10 bands, 127 irreducible k-points): 3 s on 4 vCPUs (AMD EPYC).", "Together these used 20 vCPU-minutes."]}}